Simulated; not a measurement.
{"formula": "Au3Bi", "space_group": "R-3m", "property": "optical response and colour of a metal", "method": {"name": "r²SCAN", "program": "dft", "known_error": "In our tests on 21 metals, its reflectance near 633 nm missed the measured one by 4 percentage points in the median, but by 19 to 28 in copper, TiN and AuAl₂, and in an earlier test by 38 in VN."}, "notes": ["The spectrum is that of independent particles, without local fields or spin–orbit coupling. The free electrons' damping isn't calculated, but taken as 0.1 eV. The transitions between bands are smeared by 0.1 eV, and their lifetimes, which would smooth peaks and dips, are left out.", "A reflectance is a flat surface's at normal incidence, and the colour is that of its mirror reflection in daylight. They and ε are means over polarisations. The film is free-standing and has that mean ε, and the sunlight is AM1.5G. The sphere is far smaller than the wavelength, and a value for a range is a mean over photon energy.", "r²SCAN puts the filled d bands of Au too high, so any transitions from them begin too low, in a true metal by some tenths of an eV.", "The lowest plasmon is taken as the first energy at which ε₁ rises through zero with an ε₂ under 2, or under 5 if that zero is sharp. The strongest peak of energy loss can lie far higher. Over 8 eV ε₁ often grazes zero, so the plasmon can be many eV wide, and another zero could have counted. Its energy hasn't been tested against measurement."], "values": {"unscreened_plasma_energy_of_free_electrons_eV": 3.64, "least_unscreened_plasma_energy_over_polarisations_eV": 3.48, "polarisation_of_plasmon_and_onset": "along c", "lowest_plasmon_eV": 10.75, "interband_onset_eV": null, "reflectance_percent": {"450 nm": 56, "550 nm": 60, "633 nm": 63, "650 nm": 62}, "permittivity_at_633_nm": {"ε1": -4.0, "ε2": 31}, "interband_ε2": {"0.5 eV": 64, "0.75 eV": 45, "1 eV": 34, "1.25 eV": 38, "1.5 eV": 35, "2 eV": 29, "3 eV": 16, "5 eV": 6.1}, "plasmonic_quality_−ε1/ε2_at_633_nm": 0.13, "colour_CIELAB": {"L*": 82, "a*": 1, "b*": 4, "C*": 4}, "sunlight_absorbed_by_an_opaque_piece_percent": 39, "daylight_through_a_10_nm_film_percent": 18, "width_of_hyperbolic_range_eV": 0.0, "absorption_of_a_small_sphere_in_water_um2_per_um3": {"400 to 700 nm": 13, "700 to 1350 nm": 3.9}, "mean_interband_ε2_from_800_to_2500_nm": 41}, "structure": {"cell": {"a": 5.704, "c": 26.973}, "sites": [["Au", "3a", 0, 0, 0], ["Au", "6c", 0, 0, 0.1664], ["Au", "18h", 0.1647, 0.8353, 0.7491], ["Bi", "3b", 0, 0, 0.5], ["Bi", "6c", 0, 0, 0.3549]], "relaxed_in": "r²SCAN", "starting_structure": "a calculated one from the Alexandria database"}, "ground_state": {"method": "r²SCAN", "program": "dft", "energy_above_hull_meV_per_atom": 57, "magnetic_order": "none"}, "notes_on_the_results": {"notes": ["The free electrons' plasma energy is 3.64 eV (3.5 across c and 3.9 along c). The plasmon is given for light polarised along c, where the crystal conducts best. That polarisation's ε₁ first rises through zero at 1.41 eV, but with an ε₂ of 26 that is too damped to count as a plasmon. The lowest zero that is sharp, or has little loss, is the plasmon at 10.75 eV.", "For light polarised along c, the ε₂ of the transitions between bands is already over 1 at 0.3 eV, the lowest energy that is looked at, so no onset is given. A clear window, in which it stays under 1 just above the plasmon, is looked for only where the plasmon lies under 5 eV.", "The absorption of a small sphere of it in water has no strong, clear peak between 0.5 and 5 eV, but rises to 87 μm² per μm³ by 5 eV. The sphere's plasmon needs ε₁ near −3.5 and a small ε₂.", "From 0.82 eV to 1.40 eV, ε₁ is negative for one polarisation and positive for another, and that is the widest of several such stretches. But to count as hyperbolic it has to be larger in size than ε₂ in both, and no such range is 0.05 eV wide. Within that stretch it comes nearest at 0.92 eV, where ε is 7.3 + 32i across c and −11 + 46i along c."]}, "run_times": {"this_property": ["r²SCAN single point with independent-particle optics (12 atoms, 256 k-points, 182 bands, k·p interpolation between the k-points): 4.0 min on 4 vCPUs (Intel Xeon)."]}}